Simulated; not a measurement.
{"formula": "TlAg2AsCl6", "space_group": "R3", "property": "effective masses", "method": {"name": "r²SCAN+rVV10 without spin–orbit coupling or phonons, as the bare bands' conductivity masses, averaged over each edge's carriers at 300 K", "program": "The DFT code and BoltzTraP2 26.3.1", "known_error": "In our tests against HSE06 with spin–orbit coupling, r²SCAN's mean masses were 8% off for the electrons of 12 semiconductors and 13% off for the holes of nine, which were mostly too light."}, "notes": ["A carrier's mass is the harmonic mean over directions.", "The distance to the next band is the least at one k-point, among the states within 0.1 eV of the edge.", "Spin–orbit coupling on its heavy atoms can change the masses markedly.", "Coordinates of k are in the reciprocal axes of the conventional cell.", "The remaining notes are on the crystal's structure and ground state.", "r²SCAN+rVV10 puts Cu's and Ag's filled d levels too high, so such a compound's gap is typically 1 to 2 eV too narrow, and can close."], "structure": {"cell": {"a": 6.896, "c": 18.81}, "sites": [["Tl", "3a", 0, 0, 0], ["Ag", "3a", 0, 0, 0.1803], ["Ag", "3a", 0, 0, 0.7216], ["As", "3a", 0, 0, 0.528], ["Cl", "9b", 0.0059, 0.3159, 0.449], ["Cl", "9b", 0.0956, 0.7401, 0.2717]], "relaxed_in": "r²SCAN+rVV10", "starting_structure": "a calculated one from the Alexandria database"}, "values": {"electron_mass_mₑ": 1.4, "electron_masses_by_direction_mₑ": {"in the ab plane": 1.6, "along c": 1.1}, "electron_density_of_states_mass_mₑ": 1.4, "effective_density_of_conduction_states_at_300_K_per_cm3": 4e+19, "conduction_bottom_at": "Γ", "distance_to_the_next_conduction_band_eV": 0.16, "hole_mass_mₑ": 2.0, "hole_masses_by_direction_mₑ": {"in the ab plane": 2.2, "along c": 1.7}, "hole_density_of_states_mass_mₑ": 5.6, "effective_density_of_valence_states_at_300_K_per_cm3": 3.3e+20, "valence_top_at": "zone-boundary point k = (0, 0.5, 1)", "distance_to_the_next_valence_band_eV": 0.0}, "ground_state": {"method": "r²SCAN+rVV10", "program": "dft", "energy_above_hull_meV_per_atom": 69, "magnetic_order": "none"}, "notes_on_the_results": {"notes": ["The remaining notes are on the crystal's structure and ground state.", "The crystal's relaxation began in space group P1 with 10 atoms in the primitive cell, and ended within 0.03 Å of the higher symmetry of space group R3."]}, "run_times": {"this_property": ["r²SCAN+rVV10 single point with band energies, 5 runs (10 atoms, 48 k-points): from 13 s (bands at 112 k-points) to 34 s (bands at 320 k-points) on 16 vCPUs (Intel Xeon), summing to 1.9 min.", "BoltzTraP2, band interpolation and Boltzmann transport (10 atoms, 6 bands, 646 irreducible k-points): 10 s on 4 vCPUs (Intel Xeon).", "Together these used 30 vCPU-minutes."]}}